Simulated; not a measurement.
{"formula": "Na3Tl3ZnBr8", "space_group": "R-3m", "property": "electric field gradients and quadrupole couplings", "method": {"name": "r²SCAN+rVV10", "program": "dft", "known_error": "In our tests on 74 crystals, 83 quadrupole couplings of various elements lay typically 10% from the measured ones, and within 25% four times in five, though small ones can be far off."}, "notes": ["The gradients are for atoms at rest. Vzz is the tensor's principal value of largest size. A coupling is the size of eQVzz/h, for the isotope's tabulated quadrupole moment Q (Stone, IAEA, INDC(NDS)-0833, 2021). A site's number counts its element's sites in the structure's order.", "Spin–orbit coupling is left out, which can move the gradients at and beside Tl. In our tests it moved some heavy elements' by next to nothing, and Bi's in Bi₂Se₃ by over half.", "We haven't compared a gradient at Tl with measurement, so the known error doesn't cover it.", "The remaining notes are on the crystal's structure and ground state.", "Without spin–orbit coupling, the gap in r²SCAN+rVV10 of a halide of Tl or Pb is typically about 10% too narrow.", "With spin–orbit coupling a gap in r²SCAN+rVV10 is usually too narrow, so it needn't be nearer the real one than the gap without."], "structure": {"cell": {"a": 8.392, "c": 23.042}, "sites": [["Na", "9d", 0.5, 0, 0.5], ["Tl", "9e", 0.5, 0, 0], ["Zn", "3b", 0, 0, 0.5], ["Br", "6c", 0, 0, 0.2377], ["Br", "18h", 0.1508, 0.8492, 0.5653]], "relaxed_in": "r²SCAN+rVV10", "starting_structure": "a calculated one from the Alexandria database"}, "values": {"sites": {"Na": {"Vzz_1e21_V_per_m2": 0.32, "asymmetry": 0.32, "isotope": "23Na", "quadrupole_coupling_size_MHz": 0.802, "highest_NQR_line_MHz": 0.408}, "Tl": {"Vzz_1e21_V_per_m2": -8.47, "asymmetry": 0.51}, "Zn": {"Vzz_1e21_V_per_m2": 0.139, "asymmetry": 0.0, "isotope": "67Zn", "quadrupole_coupling_size_MHz": 0.409, "highest_NQR_line_MHz": 0.123}, "Br1": {"Vzz_1e21_V_per_m2": 3.71, "asymmetry": 0.0, "Vzz_axis": "along c", "isotope": "79Br", "quadrupole_coupling_size_MHz": 27.7, "highest_NQR_line_MHz": 13.9}, "Br2": {"Vzz_1e21_V_per_m2": 11.1, "asymmetry": 0.33, "Vzz_axis": "towards a neighbouring Zn", "isotope": "79Br", "quadrupole_coupling_size_MHz": 82.7, "highest_NQR_line_MHz": 42.1}}}, "ground_state": {"method": "r²SCAN+rVV10", "program": "dft", "energy_above_hull_meV_per_atom": 63, "magnetic_order": "none"}, "notes_on_the_results": {"notes": ["By Löwdin's projections, Br1's p orbital along the axis of Vzz holds 1.82 electrons, and the two across it 1.86 each on average; Br2's p orbital along the axis of Vzz holds 1.83 electrons, and the two across it 1.87 each on average. These counts move charge from anions to cations, so they compare only between sites with like neighbours, and to about 0.03 electron. In our tests an imbalance of under 0.2 electron followed the gradient poorly."]}, "run_times": {"this_property": ["r²SCAN+rVV10 single point with electric field gradients (15 atoms, 108 k-points): 20 s on 4 vCPUs (AMD EPYC).", "r²SCAN+rVV10 single point (15 atoms, 108 k-points): 28 s on 4 vCPUs (AMD EPYC).", "Together these used 3.2 vCPU-minutes."]}}